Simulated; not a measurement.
{"formula": "Er2S3", "space_group": "P2_1/m", "property": "relaxed structure and ground state", "method": {"name": "PBE0", "program": "our DFT code", "in_general": "The crystal is relaxed with density functional theory in our DFT code, a plane-wave PAW code, using PBE0, a hybrid functional with a quarter of exact exchange, with spin. DFT starts from a learned potential's guess (PET-MAD or PET-OMat) where that lies near the starting structure, and from the starting structure too where the guess goes far. A few collinear magnetic orders are tried wherever a moment survives, and the relaxation keeps the starting symmetry unless such an order lowers it. All this is at 0 K, for perfectly ordered crystals, without zero-point energy, spin–orbit coupling, a Hubbard U or long-range dispersion forces. Here r²SCAN relaxes each crystal first and searches its magnetic orders. PBE0 then relaxes it again on a coarser k-mesh, and its energy is corrected to the usual mesh by the change that r²SCAN shows between the two. In HSE06, where we tested it, that leaves an error of about 2 meV per atom in an insulator, and up to 20 in a metal. Where both functionals give a crystal no moments and a gap of over 0.15 eV, and r²SCAN shows that the coarser mesh displaces its structure, that is corrected in the same way.", "caveats": ["PBE0 is meant for wide gaps. In our tests, those that it put under 5 eV were 0.5 eV too wide on average, though ZnO's and AgCl's were a little too narrow.", "Holding 4f in the core can leave false steps in formation energy against La and Lu, which keep it in the valence. We haven't measured them in PBE0. A frozen 4f shell overstates the lanthanides' contraction. In our r²SCAN tests against measured cells, insulators' volumes were typically 2% too large with Pr or Nd and 1 to 2% too small with Dy to Tm, against 0.5% too large with Y, La or Lu.", "Our PAW files hold the 4f electrons of Er in the core, as those of a trivalent ion, so its 4f moments and levels are left out unless a method treats that shell by name."]}, "notes": ["Er is calculated as trivalent, with its 4f electrons held in the core, so their moment and levels are left out. Its PAW file is pslibrary's, regenerated by Quantum ESPRESSO 7.5's atomic code with an added f projector that was set by agreement with VASP.", "Holding 4f in the core can leave false steps in formation energy against La and Lu, which keep it in the valence. We haven't measured them in PBE0. A frozen 4f shell overstates the lanthanides' contraction. In our r²SCAN tests against measured cells, insulators' volumes were typically 2% too large with Pr or Nd and 1 to 2% too small with Dy to Tm, against 0.5% too large with Y, La or Lu."], "values": {"volume_Å3_per_atom": 23.08, "density_g_per_cm3": 6.2, "formation_energy_eV_per_atom": -2.314, "band_gap_eV": 3.01, "least_direct_gap_eV": 3.01, "magnetic_order_without_4f_moments": "none"}, "structure": {"cell": {"a": 10.077, "b": 3.98, "c": 17.465, "beta": 98.65}, "sites": [["Er", "2e", 0.0126, 0.25, 0.1004], ["Er", "2e", 0.311, 0.25, 0.4797], ["Er", "2e", 0.3127, 0.25, 0.7793], ["Er", "2e", 0.3756, 0.25, 0.07], ["Er", "2e", 0.6702, 0.25, 0.718], ["Er", "2e", 0.9515, 0.25, 0.3853], ["S", "2e", 0.1327, 0.25, 0.9691], ["S", "2e", 0.1817, 0.25, 0.3191], ["S", "2e", 0.2304, 0.25, 0.6273], ["S", "2e", 0.4484, 0.25, 0.9247], ["S", "2e", 0.492, 0.25, 0.2317], ["S", "2e", 0.5489, 0.25, 0.5755], ["S", "2e", 0.7901, 0.25, 0.8683], ["S", "2e", 0.8619, 0.25, 0.2175], ["S", "2e", 0.8845, 0.25, 0.5323]], "relaxed_in": "PBE0", "starting_structure": "a measured one from the Crystallography Open Database", "before_relaxation": {"space_group": "P2_1/m", "cell": {"a": 10.072, "b": 3.976, "c": 17.389, "beta": 98.66}, "sites": [["Er", "2e", 0.0132, 0.25, 0.1014], ["Er", "2e", 0.311, 0.25, 0.4794], ["Er", "2e", 0.313, 0.25, 0.7796], ["Er", "2e", 0.3755, 0.25, 0.07], ["Er", "2e", 0.6705, 0.25, 0.7188], ["Er", "2e", 0.9508, 0.25, 0.3849], ["S", "2e", 0.1331, 0.25, 0.9685], ["S", "2e", 0.1795, 0.25, 0.3171], ["S", "2e", 0.2321, 0.25, 0.6269], ["S", "2e", 0.4474, 0.25, 0.9244], ["S", "2e", 0.4925, 0.25, 0.2323], ["S", "2e", 0.5481, 0.25, 0.5762], ["S", "2e", 0.7892, 0.25, 0.8688], ["S", "2e", 0.863, 0.25, 0.2176], ["S", "2e", 0.8847, 0.25, 0.5335]]}}, "measured": ["Measured at an unlisted temperature: a = 10.072 Å, b = 3.976 Å, c = 17.389 Å and β = 98.66° (Journal of Alloys and Compounds 323, 91, 2001; COD 1526828). The relaxed volume is 0.6% larger. In the measured cell, the relaxed fractional coordinates put every atom within 0.04 Å of its measured place."], "notes_on_the_results": {"notes": ["Relaxed Er₂S₃: space group P2_1/m, 30 atoms in the primitive cell, 23.08 Å³ per atom, 6.20 g/cm³", "Neighbours: Er1 and Er3 have 6 S at 2.65 to 2.83 Å [ErS₆ octahedron, angles 77 to 108°]. Er2, Er4 and Er6 have 7 S at 2.66 to 2.93 Å. Er5 has 6 S at 2.60 to 2.80 Å [ErS₆ octahedron, angles 84 to 99°]. S1, S2 and S3 have 4 Er at 2.63 to 2.91 Å. S4 and S6 have 4 Er at 2.60 to 2.74 Å. S5 and S7 have 5 Er at 2.72 to 2.91 Å. S8 has 4 Er (2 at 2.66, 1 at 2.72 and 1 at 2.93 Å). S9 has 5 Er (1 at 2.75, 2 at 2.79 and 2 at 2.84 Å). The shortest Er–Er distance is 3.75 Å.", "Formation energy: −2.314 eV per atom, from hcp Er (space group P6_3/mmc, with weak ferromagnetic 5d moments in PBE0) and orthorhombic S₈ (space group Fddd).", "Magnetism: no moments. Er's 4f moment is left out, since its 4f electrons are held in the core.", "r²SCAN had relaxed the crystal to 23.08 Å³ per atom.", "Band gap (PBE0): 3.01 eV, direct, at Γ. On this structure r²SCAN's gap is 1.82 eV, and direct. PBE0 is meant for wide gaps. In our tests, those that it put under 5 eV were 0.5 eV too wide on average, though ZnO's and AgCl's were a little too narrow."]}, "run_times": {"this_calculation": ["The learned potential PET-OMat, first guess at the structure, which DFT may not use (30 atoms): 8 s on 4 vCPUs (Intel Xeon).", "Our DFT code, r²SCAN single point, 3 runs (30 atoms): from 12 s (60 k-points) to 28 s (16 k-points, spin-polarised) on 16 vCPUs (AMD EPYC), summing to 56 s.", "Our DFT code, r²SCAN single point (30 atoms, 10 k-points): 14 s on 4 vCPUs (AMD EPYC).", "Our DFT code, r²SCAN relaxation (30 atoms, 16 k-points, 6 steps): 23 s on 16 vCPUs (AMD EPYC).", "Our DFT code, PBE0 relaxation (30 atoms, 10 k-points, 4 steps): 4.4 min on 32 vCPUs (AMD EPYC).", "Our DFT code, r²SCAN single point with band energies, 2 runs (30 atoms, 16 k-points): 6 s (bands at 5 k-points) and 24 s (bands at 52 k-points) on 16 vCPUs.", "Our DFT code, PBE0 single point (30 atoms, 18 k-points): 2.0 min on 32 vCPUs (AMD EPYC).", "Together these used 3.9 vCPU-hours."]}}